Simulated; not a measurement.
{"formula": "Y2Ni4RuGe3", "space_group": "P-4m2", "property": "magnetocrystalline anisotropy and orbital moments", "method": {"name": "r²SCAN with spin–orbit coupling, in the projected form, by second variation, summed by tetrahedra, without the spins' canting", "program": "dft", "known_error": "On 20 ferromagnetic metals in our tests, given their measured structures and orders, it had the measured easy direction for 16 and the anisotropy constant within a factor of two for 10, but another order can reverse its sign. r²SCAN has no unique form for spins that can tilt. On 60 random magnets with small cells, in the DFT code but with smearing, older PAW data and coarser k-meshes, the spin–orbit part in its multicollinear form, which we trust less, differed from the projected form's by a median of 21%, and had the other sign for 6."}, "notes": ["The anisotropy is for 0 K, and includes the dipolar energy. We haven't tested the orbital moments against measurements.", "An element's sites are numbered as they come in the structure.", "The remaining notes are on the crystal's structure and ground state.", "r²SCAN can give a metal moments that are too large, or that the real one lacks, and can choose the wrong order."], "caution": "The crystal's structure or ground state is in some doubt; see the notes after the results.", "structure": {"cell": {"a": 3.986, "c": 9.924}, "sites": [["Y", "2g", 0, 0.5, 0.2467], ["Ni", "1a", 0, 0, 0], ["Ni", "1b", 0.5, 0.5, 0], ["Ni", "2g", 0, 0.5, 0.6345], ["Ru", "1c", 0.5, 0.5, 0.5], ["Ge", "1d", 0, 0, 0.5], ["Ge", "2g", 0, 0.5, 0.8712]], "relaxed_in": "r²SCAN", "starting_structure": "a calculated one from the Alexandria database"}, "values": {"anisotropy_constant_MJ_per_m3": -0.24, "anisotropy_energy_meV_per_magnetic_atom": -0.24, "easy_plane_at_right_angles_to": "c", "direction_is_clear_of_the_k_point_error": true, "spin_magnetisation_T": 0.14, "orbital_moments_μB": {"spins along c": {"Ni3": 0.023, "Ru": 0.042}, "spins along a": {"Ni3": 0.026, "Ru": 0.052}}}, "ground_state": {"method": "r²SCAN", "program": "dft", "energy_above_hull_meV_per_atom": 52, "magnetic_order": "ferromagnetic"}, "notes_on_the_results": {"notes": ["Spin–orbit coupling is added to the collinear state by second variation. In r²SCAN the spin moments within atomic spheres are Y −0.03, Ni1 0.05, Ni3 0.44, Ru 1.17 μB. The magnetic atoms are taken to be those of Ru.", "The spins lie in the plane at right angles to c. Along c they cost 0.236 meV per magnetic atom more, so K = −0.240 MJ/m³, to within about 0.022 from the k-points and how they are summed.", "In meV per magnetic atom, the energy along a less that along c is made of −0.226 from spin–orbit coupling in second variation with smearing, +0.002 from removing the smearing and −0.012 from the dipolar fields between the atoms (without a sample's shape). Half the change in each element's spin–orbit energy is Y +0.031, Ni −0.290, Ru +0.012, Ge +0.019. That splits what two elements cause together equally between them, and would add up to the first part if second order were exact.", "Orbital moments are means over a site's atoms, projected on orthogonalised (Löwdin) atomic orbitals, in second variation, and positive where parallel to the atom's spin.", "The anisotropy field 2|K|/M would be 4.2 T, but no field, magnetic hardness or energy product is given as a value where μ₀M is under 0.2 T.", "The dipolar part is summed over the spin density of the run without spin–orbit coupling. It leaves out each atom's field on itself, taking an atom to be all the points that lie nearest to it. With touching spheres as the atoms, it would be −0.013 meV per magnetic atom, in place of −0.012.", "In its projected form, r²SCAN sees the spin density only along the direction that is being tested, so a tilt of the spins away from that direction has no exchange field. Symmetry lets the spins cant when they lie along some of these directions. The projected form leaves out the energy of that canting, which can exceed the whole anisotropy, and reverse its sign.", "The finest k-mesh has 7,776 points. The directions' energies are summed on it by tetrahedra, which have no smearing but converge more slowly with the k-mesh. The density, the spin and orbital moments and the elements' shares have a Gaussian smearing of 0.1 eV. The PAW data and the cutoff, of 528 eV, are the defaults of the DFT code.", "The remaining notes are on the crystal's structure and ground state.", "The ground state leaves out spin–orbit coupling, which is strong on Ru, and can change or remove the moments, and with them the order and any gap."]}, "run_times": {"this_property": ["r²SCAN single point (10 atoms, 288 k-points, spin-polarised): 46 s on 4 vCPUs (Intel Xeon).", "NumPy and SciPy, dipolar sum over the spin density: 7 s on 4 vCPUs (Intel Xeon).", "r²SCAN single point with force-theorem magnetic anisotropy, continued from the converged state, 2 runs (10 atoms, 288 k-points, spin-polarised): 5.8 min (2,304-point k-mesh for the non-self-consistent bands) and 10 min (7,776-point k-mesh for the non-self-consistent bands) on 4 vCPUs (Intel Xeon).", "Together these used 68 vCPU-minutes."]}}